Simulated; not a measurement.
{"formula": "C15H13Cl3EuN3O", "space_group": "P-1", "property": "band gap", "method": {"name": "HSE06, without phonons or spin–orbit coupling", "program": "dft", "known_error": "We have no test on trivalent europium, whose empty 4f level may set the gap, and in our tests on three chalcogenides of divalent europium, whose gaps start from 4f levels, HSE06 was 1 to 1.5 eV narrower than the measured gap."}, "notes": ["HSE06 with spin–orbit coupling isn't set up here for magnets.", "Spin–orbit coupling, which is left out, splits a partly filled f shell, and may change this gap markedly.", "Coordinates of k are in the reciprocal axes of the conventional cell.", "The remaining notes are on the crystal's structure and ground state.", "r²SCAN puts Eu's filled 4f levels too high, which narrows the gap of a compound of divalent Eu or closes it, and its volume can be 5% too small. It also binds trivalent Eu too weakly, by about 0.6 eV for each Eu atom beyond its usual error, in our test against measurement.", "r²SCAN+rVV10 can choose the wrong magnetic order, or give one to a crystal that really has none."], "caution": "The crystal's structure or ground state is in some doubt; see the notes after the results.", "structure": {"cell": {"a": 9.683, "b": 9.816, "c": 10.015, "alpha": 94.79, "beta": 109.42, "gamma": 113.21}, "sites": [["N", "2i", 0.1298, 0.3565, 0.2153], ["N", "2i", 0.2043, 0.7528, 0.8854], ["N", "2i", 0.332, 0.8055, 0.6822], ["H", "2i", 0.0414, 0.9196, 0.394], ["H", "2i", 0.0456, 0.3018, 0.8548], ["H", "2i", 0.168, 1.0329, 0.5395], ["H", "2i", 0.161, 0.6819, 0.1962], ["H", "2i", 0.2038, 0.0441, 0.2218], ["H", "2i", 0.3031, 0.8092, 0.4704], ["H", "2i", 0.3108, 0.0883, 0.0299], ["H", "2i", 0.3418, 0.3902, 0.9448], ["H", "2i", 0.3576, 0.4334, 0.3807], ["H", "2i", 0.4004, 0.0982, 0.4788], ["H", "2i", 0.4091, 0.1678, 0.8943], ["H", "2i", 0.4584, 0.7563, 0.2765], ["H", "2i", 0.5069, 0.4694, 0.219], ["Eu", "2i", 0.0296, 0.7275, 0.62], ["C", "2i", 0.0431, 0.3249, 0.0702], ["C", "2i", 0.1169, 0.3336, 0.971], ["C", "2i", 0.1334, 0.7179, 0.9808], ["C", "2i", 0.2217, 0.7173, 0.123], ["C", "2i", 0.2846, 0.3841, 0.0222], ["C", "2i", 0.292, 0.4079, 0.2634], ["C", "2i", 0.3341, 0.0857, 0.2491], ["C", "2i", 0.3655, 0.7935, 0.9294], ["C", "2i", 0.375, 0.4255, 0.1715], ["C", "2i", 0.387, 0.758, 0.1677], ["C", "2i", 0.3922, 0.8316, 0.5795], ["C", "2i", 0.3949, 0.1123, 0.1418], ["C", "2i", 0.437, 0.8308, 0.8205], ["C", "2i", 0.4429, 0.1158, 0.3917], ["C", "2i", 0.4611, 0.7983, 0.071], ["O", "2i", 0.1213, 0.9257, 0.4882], ["Cl", "2i", 0.0044, 0.568, 0.3581], ["Cl", "2i", 0.0859, 1.0005, 0.7818], ["Cl", "2i", 0.2589, 0.2881, 0.5662]], "relaxed_in": "r²SCAN+rVV10", "starting_structure": "a measured one from the Crystallography Open Database"}, "values": {"band_gap_eV": 1.78, "gap_type": "direct", "valence_top_at": "zone-boundary point k = (0, 0, 0.5)", "conduction_bottom_at": "zone-boundary point k = (0, 0, 0.5)", "least_direct_gap_eV": 1.78, "band_gap_with_spin_orbit_eV": null}, "ground_state": {"method": "r²SCAN+rVV10", "program": "dft", "energy_above_hull_meV_per_atom": 204, "band_gap_eV": 0.12, "magnetic_order": "ferromagnetic", "kind_of_order_is_decided_in_this_method": false}, "notes_on_the_results": {"notes": ["Both edges belong to the majority spin.", "The conduction bands are as low at Γ, to within 0.01 eV.", "The remaining notes are on the crystal's structure and ground state.", "Its Eu has a moment of about 6 μB, which marks it as trivalent, or nearly so. The real trivalent ion has no moment in its ground state, since its orbital moment, which is left out here, cancels its spin. r²SCAN+rVV10 also puts its one empty majority-spin 4f level at or just above the Fermi level, which closes any real gap or makes it far too narrow.", "The magnetic order is undecided, since the lowest states are too close to rank with confidence."]}, "run_times": {"this_property": ["HSE06 single point with band energies (72 atoms, 12 k-points, bands at 6 k-points, spin-polarised): 3.4 min on 32 vCPUs (Intel Xeon)."]}}